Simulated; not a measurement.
{"formula": "LiIn(IO3)4", "space_group": "P-1", "property": "one free layer's structure and bands, and the energy to peel it off the crystal", "method": {"name": "r²SCAN+rVV10, with HSE06 for the gap that is marked so", "program": "dft", "known_error": "In our tests its exfoliation energies lay within the wide scatter of measurements for three crystals and 35% under the one measurement for a fourth, the gaps of 11 monolayers were on average a fifth narrower than tunnelling spectra give on a substrate (which itself narrows them), and the ionisation energies of three dichalcogenides were within 0.15 eV of the usual values on a substrate, so that with the narrow gaps their affinities came out 0.4 to 0.6 eV too large, while wide-gap BN's ionisation energy was 1.5 eV too small. Those tests were all without HSE06."}, "notes": ["Here k is in the reciprocal vectors of the layer's cell.", "The layer's other figures leave out spin–orbit coupling.", "The shortest contact between the crystal's layers is I–O.", "The layer was relaxed with about 14 Å of vacuum between its images, keeping its symmetry, and wasn't tested for distortions or unstable vibrations. Its cell is converged to about 0.3% by its stress, with any steps made between relaxations in fixed cells.", "The space group and the ground state are the bulk crystal's, as are the sizes of the errors in the later notes, though their warnings about the method hold for the layer too.", "The remaining notes are on the crystal's structure and ground state.", "The gap in r²SCAN+rVV10 is typically 20 to 30% too narrow, by our tests."], "caution": "Some of these results are doubtful; see the notes after them.", "structure": {"free_layer": {"layer_group_in_its_standard_setting": "p-1", "cell": {"a": 4.779, "b": 6.437, "gamma": 90.9}, "columns": ["element", "x", "y", "height_Å"], "atoms": [["Li", 0.0, 0.0, 0.0], ["In", 0.0, 0.5, 0.0], ["I", 0.9682, 0.7686, -2.912], ["I", 0.4878, 0.2539, -2.252], ["I", 0.5122, 0.7461, 2.252], ["I", 0.0318, 0.2314, 2.912], ["O", 0.7736, 0.5458, -3.504], ["O", 0.7478, 0.979, -3.433], ["O", 0.2927, 0.4788, -1.602], ["O", 0.2686, 0.0495, -1.586], ["O", 0.8578, 0.7582, -1.138], ["O", 0.7536, 0.2539, -0.952], ["O", 0.2464, 0.7461, 0.952], ["O", 0.1422, 0.2418, 1.138], ["O", 0.7314, 0.9505, 1.586], ["O", 0.7073, 0.5212, 1.602], ["O", 0.2522, 0.021, 3.433], ["O", 0.2264, 0.4542, 3.504]], "relaxed_in": "r²SCAN+rVV10"}, "bulk_crystal": {"cell": {"a": 4.829, "b": 6.463, "c": 8.531, "alpha": 85.91, "beta": 89.75, "gamma": 88.94}, "sites": [["Li", "1a", 0, 0, 0], ["In", "1c", 0, 0.5, 0], ["I", "2i", 0.013, 0.7988, 0.6577], ["I", "2i", 0.4913, 0.7227, 0.2625], ["O", "2i", 0.1436, 0.7661, 0.8626], ["O", "2i", 0.2097, 0.0327, 0.6043], ["O", "2i", 0.2441, 0.6144, 0.5727], ["O", "2i", 0.2536, 0.2665, 0.8962], ["O", "2i", 0.2827, 0.5123, 0.1913], ["O", "2i", 0.2788, 0.9384, 0.1878]], "relaxed_in": "r²SCAN+rVV10", "starting_structure": "a calculated one from the Materials Project"}}, "values": {"exfoliation_energy_meV_per_Å2": 38.1, "exfoliation_energy_meV_per_atom": 66, "layer_band_gap_eV": 3.77, "layer_gap_is_direct": false, "layer_least_direct_gap_eV": 3.9, "layer_valence_top_at": "k = (0.5, 0)", "layer_conduction_bottom_at": "k = (0.5, −0.5)", "layer_band_gap_hse06_eV": 4.66, "layer_band_gap_with_spin_orbit_eV": 3.73, "layer_ionisation_energy_eV": 7.24, "layer_electron_affinity_eV": 3.47, "layer_magnetic_order": "none", "layer_thickness_between_outermost_nuclei_Å": 7.01, "layer_strain_when_freed_percent": {"least": -1.1, "greatest": -0.4}, "layer_spacing_in_the_crystal_Å": 8.51, "shortest_contact_between_layers_Å": 2.64}, "ground_state": {"method": "r²SCAN+rVV10", "program": "dft", "energy_above_hull_meV_per_atom": 0, "magnetic_order": "none"}, "notes_on_the_results": {"notes": ["Where the edges lie is less sure than the gap, since other valleys may come close.", "In HSE06, by the DFT code, at the same positions and without spin–orbit coupling, the layer's gap is 4.66 eV, indirect by 0.16 eV. The crystal's gap in HSE06 is 4.67 eV.", "In the DFT code's r²SCAN+rVV10, the layer's gap is 3.73 eV with spin–orbit coupling and 3.77 eV without."]}, "run_times": {"this_property": ["r²SCAN+rVV10 single point, 13 runs (18 atoms): from 8 s (20 k-points, cell with vacuum) to 37 s (80 k-points) on 16 vCPUs (AMD EPYC), summing to 2.6 min.", "r²SCAN+rVV10 single point (18 atoms, 12 k-points, cell with vacuum): 15 s on 4 vCPUs (AMD EPYC).", "r²SCAN+rVV10 relaxation in a fixed cell, 5 runs (18 atoms, 20 k-points, cell with vacuum): from 12 s (6 steps) to 25 s (5 steps) on 16 vCPUs (AMD EPYC), summing to 94 s.", "r²SCAN+rVV10 single point with band energies, 4 runs (18 atoms, cell with vacuum): from 19 s (18 k-points, bands at 45 k-points) to 21 s (18 k-points, bands at 64 k-points) on 16 vCPUs (AMD EPYC), summing to 80 s.", "HSE06 single point with band energies (18 atoms, 12 k-points, bands at 3 k-points, cell with vacuum): 28 s on 32 vCPUs (AMD EPYC).", "HSE06 single point with band energies (18 atoms, 24 k-points, bands at 5 k-points): 32 s on 16 vCPUs (AMD EPYC).", "r²SCAN+rVV10+SOC single point with band energies (18 atoms, 12 k-points, bands at 15 k-points, cell with vacuum): 26 s on 16 vCPUs (AMD EPYC).", "Together these used 2.0 vCPU-hours."]}}